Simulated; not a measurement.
{"formula": "Mn3OF5", "space_group": "P-1", "property": "band gap", "method": {"name": "HSE06, without phonons or spin–orbit coupling", "program": "dft", "known_error": "In our tests HSE06 and r²SCAN disagreed on which magnets are half-metals, as on Co₂MnSi and Co₂FeSi, and we have no test of one spin's gap against measurement."}, "notes": ["HSE06 exaggerates a metal's splitting of the spins, and can make a half-metal of one that really has no such gap, or no moments.", "The calculation keeps the crystal's symmetry, so it could miss a gap that needs orbitals or charges to order, or atoms to pair.", "The remaining notes are on the crystal's structure and ground state.", "r²SCAN+U can choose the wrong magnetic order, or give one to a crystal that really has none."], "caution": "The crystal's structure or ground state is in some doubt; see the notes after the results.", "values": {"band_gap_eV": 0.0, "gap_of_one_spin_eV": 6.34, "sizes_of_the_largest_moments_within_atomic_spheres_μB": {"Mn": 4.23}}, "structure": {"cell": {"a": 5.747, "b": 5.795, "c": 7.594, "alpha": 72.64, "beta": 72.52, "gamma": 70.72}, "sites": [["Mn", "1a", 0, 0, 0], ["Mn", "1b", 0, 0, 0.5], ["Mn", "2i", 0.3242, 0.3201, 0.1747], ["Mn", "2i", 0.3721, 0.3014, 0.6598], ["O", "2i", 0.3267, 0.9855, 0.3428], ["F", "2i", 0.0616, 0.6168, 0.6627], ["F", "2i", 0.1076, 0.0905, 0.6972], ["F", "2i", 0.2459, 0.2236, 0.9588], ["F", "2i", 0.2995, 0.6807, 0.0053], ["F", "2i", 0.4289, 0.438, 0.3651]], "relaxed_in": "r²SCAN+U (U = 1.7 eV on Mn)", "starting_structure": "a calculated one from the Alexandria database"}, "ground_state": {"method": "r²SCAN+U", "program": "dft", "energy_above_hull_meV_per_atom": 39, "band_gap_eV": 0.0, "magnetic_order": "ferromagnetic", "kind_of_order_is_decided_in_this_method": false}, "notes_on_the_results": {"notes": ["The valence and conduction bands overlap, by at least 0.52 eV.", "It is a half-metal in HSE06: the minority spin has a gap of 6.34 eV, with the Fermi level about 3.0 eV above the gap's lower edge.", "In r²SCAN+U it is a half-metal too.", "The remaining notes are on the crystal's structure and ground state.", "Another structure of this formula, one from the Materials Project in space group C2/m, lies 17 meV per atom below the crystal.", "The magnetic order is undecided, since the lowest states are too close to rank with confidence.", "The crystal comes out as a metal with its U, which suits insulators: a U favours moments, and an order of charges or orbitals that would open a gap can be missed."]}, "run_times": {"this_property": ["HSE06 single point with band energies, 2 runs (18 atoms, 72 k-points, bands at 8 k-points, spin-polarised): 1.9 to 2.9 min each on 16 vCPUs (Intel Xeon).", "PBEsol+U single point, 2 runs (18 atoms, 12 k-points, spin-polarised): 9 to 12 s each on 4 vCPUs (Intel Xeon).", "PBEsol+U search for the lowest filling of the orbitals (18 atoms, 12 k-points, spin-polarised, light settings): 41 s on 4 vCPUs (Intel Xeon).", "Together these used 81 vCPU-minutes."]}}